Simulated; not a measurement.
{"formula": "GaN", "space_group": "P6_3mc", "property": "shifts of the vibrations at Γ with pressure", "method": {"name": "harmonic modes at Γ, from force constants by perturbation theory in r²SCAN, in cells with 2% less and more volume, with the shape and atoms relaxed", "program": "The DFT code, with our own scripts for the modes and their slopes", "known_error": "In our tests on 14 insulators without moments, half of 62 measured slopes, all under 10 cm⁻¹ per GPa, were met within 0.4, and nine in ten within 1.1."}, "notes": ["A Grüneisen parameter is −d ln ν/d ln V, and a slope is that times the frequency over the bulk modulus, both at zero pressure and 0 K.", "In our tests, two codes' Grüneisen parameters differed by up to 0.15 for lines above 170 cm⁻¹, and mostly by up to 0.4 for those from 90 to 150, and none under 90 was compared. For a line near 90 cm⁻¹ that pressure softens fast, they were −5.9 and −4.4.", "Polar modes are taken at their transverse frequencies.", "The remaining notes are on the crystal's structure and ground state.", "The gap in r²SCAN is typically 20 to 30% too narrow, by our tests."], "values": {"highest_mode_slope_cm-1_per_GPa": 4.5, "highest_mode_gruneisen_parameter": 1.27, "least_gruneisen_parameter_of_modes_from_50_cm-1": -0.3, "modes": [{"frequency_cm-1": 143, "symmetry": "E2", "allowed_in": "Raman", "gruneisen_parameter": -0.3, "slope_cm-1_per_GPa": -0.2, "kinetic_energy_and_motion": "Ga 88%"}, {"frequency_cm-1": 336, "symmetry": "B1", "allowed_in": "neither Raman nor infrared", "gruneisen_parameter": 1.03, "slope_cm-1_per_GPa": 1.8, "kinetic_energy_and_motion": "Ga 100%"}, {"frequency_cm-1": 530, "symmetry": "A1", "allowed_in": "Raman and infrared", "gruneisen_parameter": 1.57, "slope_cm-1_per_GPa": 4.2, "kinetic_energy_and_motion": "N 83%, Ga 17%; stretches Ga–N"}, {"frequency_cm-1": 554, "symmetry": "E1", "allowed_in": "Raman and infrared", "gruneisen_parameter": 1.48, "slope_cm-1_per_GPa": 4.2, "kinetic_energy_and_motion": "N 83%, Ga 17%; stretches Ga–N"}, {"frequency_cm-1": 564, "symmetry": "E2", "allowed_in": "Raman", "gruneisen_parameter": 1.58, "slope_cm-1_per_GPa": 4.5, "kinetic_energy_and_motion": "N 88%; stretches Ga–N"}, {"frequency_cm-1": 697, "symmetry": "B1", "allowed_in": "neither Raman nor infrared", "gruneisen_parameter": 1.27, "slope_cm-1_per_GPa": 4.5, "kinetic_energy_and_motion": "N 100%; stretches Ga–N"}], "bulk_modulus_GPa": 197, "percent_change_of_axes_for_1_percent_of_volume": {"a": 0.34, "c": 0.33}}, "measured": ["The measured highest zone-centre phonon that isn't an LO mode is 692 cm⁻¹, a silent mode, inactive in Raman and infrared spectra, at 300 K, by inelastic x-ray scattering, on a single crystal (Ruf et al., Physical Review Letters, 2001).", "A measured frequency includes anharmonicity, which a harmonic one leaves out, and a mode that the measurement doesn't see can lie higher.", "Measured: bulk modulus 210 GPa (wurtzite, 300 K, adiabatic, from the measured elastic constants).", "Measured: bulk modulus 200 GPa.", "Measured: bulk modulus 188 GPa (hexagonal)."], "structure": {"cell": {"a": 3.183, "c": 5.183}, "sites": [["Ga", "2b", "1/3", "2/3", 0], ["N", "2b", "1/3", "2/3", 0.3769]], "relaxed_in": "r²SCAN", "starting_structure": "a calculated one from the Materials Project"}, "ground_state": {"method": "r²SCAN", "program": "dft", "energy_above_hull_meV_per_atom": 0, "magnetic_order": "none"}, "notes_on_the_results": {"notes": ["A separate calculation of its harmonic spectrum, by frozen waves, found no imaginary mode at its own wavevectors."]}, "run_times": {"this_property": ["r²SCAN relaxation in a fixed cell, 5 runs (4 atoms, 1,008 k-points): from 3 s (1 step) to 12 s (3 steps) on 4 vCPUs, summing to 40 s.", "r²SCAN DFPT Γ-point phonons with their ground state, 3 runs (4 atoms, 486 k-points): 18 to 20 s each on 4 vCPUs (AMD EPYC), summing to 57 s.", "Together these used 6.5 vCPU-minutes."]}}